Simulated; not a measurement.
{"formula": "FeMo2S4", "space_group": "C2/c", "property": "surface energy and band edges", "of": {"face": "(1 0 -1)", "termination": "2 S, with S at 0.35 Å beneath it as cut"}, "method": {"name": "r²SCAN on a slab, with HSE06 for the band edges that are marked so", "program": "dft", "known_error": "Magnets with a gap are untested, and on ten faces of other crystals ionisation energies were on average 0.8 eV too low in r²SCAN and 0.4 eV off in HSE06, and up to 1.7 and 1.1 too low."}, "notes": ["The slab was started in the crystal's magnetic order, and no other was tried at the face.", "The moments are sizes, for each element's outermost atoms, however deep those lie. Each is within a sphere whose radius is about 0.4 of its atom's shortest bond, so a change in that bond at the face changes the value by that alone.", "The cut breaks 9.1 Mo–S (2.60 to 2.62 Å) bonds per nm², for the two new faces together.", "The slab's atoms weren't shaken in DFT, so any distortion that orders the orbitals at the face may have been missed. In our tests with a U on six faces whose ions have a choice of orbitals, shaking lowered two surface energies, by 12 and 23%.", "The slab is bare and stoichiometric. A learned potential (PET-OMat) chose its cut and starting positions, from which r²SCAN relaxed it, with its middle held. A reconstruction may have been missed.", "The remaining notes are on the crystal's structure and ground state.", "r²SCAN's large moments can open a gap in a chalcogenide or pnictide of Fe, Co or Ni that is really a metal, as FeSe is, though a real gap may also be over twice as wide.", "r²SCAN can choose the wrong magnetic order, or give one to a crystal that really has none.", "r²SCAN puts the magnetic metals Cr, Fe and Co too low in energy beside many of their compounds, so this crystal's energy above the hull may be too high."], "structure": {"cell": {"a": 11.9, "b": 6.557, "c": 13.024, "beta": 114.92}, "sites": [["Fe", "8f", 0.241, 0.1232, 0.2496], ["Mo", "8f", 0.0897, 0.1512, 0.9923], ["Mo", "8f", 0.0985, 0.4009, 0.4939], ["S", "8f", 0.0177, 0.1283, 0.1344], ["S", "8f", 0.0387, 0.3807, 0.6466], ["S", "8f", 0.2348, 0.133, 0.8872], ["S", "8f", 0.2471, 0.3797, 0.3948]], "relaxed_in": "r²SCAN", "starting_structure": "a measured one from the Crystallography Open Database", "slab": {"atoms": 112, "thickness_A": 20.9, "surface_cell": {"a": 6.56, "b": 13.44, "gamma": 90.0}}}, "values": {"surface_energy_J_per_m2": 0.5, "ionisation_energy_eV": 4.81, "electron_affinity_eV": 4.51, "ionisation_energy_hse06_eV": 5.11, "electron_affinity_hse06_eV": 4.0, "gap_at_face_eV": 0.3, "tensile_surface_stress_averaged_over_directions_N_per_m": 0.7, "outer_atoms_move_out_from_slab_middle_A": {"S": 0.01}, "moment_within_spheres_of_topmost_atoms_μB": {"Fe": 3.22}, "their_moment_within_spheres_in_the_crystal_μB": {"Fe": 3.18}}, "ground_state": {"method": "r²SCAN", "program": "dft", "energy_above_hull_meV_per_atom": 69, "magnetic_order": "antiferromagnetic"}, "notes_on_the_results": {"notes": ["The remaining notes are on the crystal's structure and ground state.", "The crystal's relaxation began in space group Cc with 28 atoms in the primitive cell, and ended within 0.03 Å of the higher symmetry of space group C2/c."]}, "run_times": {"this_property": ["The learned potential PET-OMat, first guess at the structure, which DFT may not use (28 atoms): 12 s on 4 vCPUs (AMD EPYC).", "The learned potential PET-OMat, screening and relaxations of candidate slabs, 4 runs: from 1.7 min (at most 96 atoms, 1 face) to 6.0 min (at most 96 atoms, 12 faces) on 16 vCPUs (AMD EPYC), summing to 14 min.", "r²SCAN relaxation in a fixed cell, 6 runs (spin-polarised, cell with vacuum): from 2.3 min (56 atoms, 16 k-points, 4 steps) to 7.2 min (112 atoms, 8 k-points, 5 steps) on 16 vCPUs (AMD EPYC), summing to 23 min.", "r²SCAN single point, 15 runs (spin-polarised): from 28 s (28 atoms, 9 k-points, cell with vacuum) to 21 min (84 atoms, 45 k-points, cell with vacuum) on 16 vCPUs, summing to 65 min.", "r²SCAN single point with band energies, 4 runs (spin-polarised): from 44 s (28 atoms, 50 k-points, bands at 1 k-point) to 8.9 min (112 atoms, 15 k-points, bands at 14 k-points, cell with vacuum) on 16 vCPUs (AMD EPYC), summing to 20 min.", "r²SCAN single point with band energies (28 atoms, 15 k-points, bands at 1 k-point, spin-polarised): 39 s on 4 vCPUs (AMD EPYC).", "HSE06 single point with band energies (28 atoms, 15 k-points, bands at 4 k-points, spin-polarised): 3.1 min on 16 vCPUs (AMD EPYC).", "HSE06 single point (84 atoms, 6 k-points, spin-polarised, cell with vacuum): 10 min on 32 vCPUs (AMD EPYC).", "HSE06 single point, 2 runs (spin-polarised, cell with vacuum): 2.4 min (28 atoms, 9 k-points) and 13 min (56 atoms, 6 k-points) on 16 vCPUs (AMD EPYC).", "Together these used 43 vCPU-hours.", "These runs were for 3 cuts of its faces together."]}}